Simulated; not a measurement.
{"formula": "Gd3Nb0.5Sb0.5O7", "space_group": "Cmcm", "property": "random alloy", "of": {"alloy": "Gd3Nb1-xSbxO7", "x": 0.5}, "method": {"name": "r²SCAN on a special quasirandom cell of 110 atoms, at 0 K and without the entropy of mixing; the gap is HSE06's without spin–orbit coupling, from that cell's highest filled level to its lowest empty one", "program": "The DFT code, and icet 4.0 for the arrangement", "known_error": "In our tests on 35 oxides of early transition metals to which it gave over 4 eV, HSE06's gap was always wider than the measured one, mostly an edge of absorption, by 1.0 eV on average."}, "notes": ["The gap is that of one small arrangement, whose outermost levels may lie on a few atoms, so it can differ in a larger cell.", "In our tests two codes' mixing energies differed by up to 1.3 meV per atom, which here would be 0.06 eV in the interaction parameter.", "r²SCAN can choose the wrong magnetic order for an end member, or give one to a crystal that really has none.", "Spin–orbit coupling is left out, which may narrow the gap.", "The cell has only 10 shared sites, so it is a rough stand-in for a random alloy.", "The distances are means over each shared site's 6 nearest atoms in the structure that is given, and leave out any bond that the cell has formed since."], "caution": "Some of these results are doubtful; see the notes after them.", "structure": {"cell": {"a": 7.546, "b": 10.628, "c": 7.54}, "sites": [["Gd", "4a", 0, 0, 0], ["Gd", "8g", 0.2335, 0.2671, 0.25], [{"Nb": 0.5, "Sb": 0.5}, "4b", 0, 0.5, 0], ["O", "4c", 0, 0.1375, 0.25], ["O", "4c", 0, 0.4353, 0.25], ["O", "4c", 0, 0.8709, 0.25], ["O", "16h", 0.1921, 0.3759, 0.5314]], "relaxed_in": "r²SCAN", "starting_structure": "one between the relaxed Gd3NbO7 and Gd3SbO7, both begun in the structure of Gd3NbO7, which is a calculated one from the Materials Project"}, "values": {"band_gap_eV": 4.62, "mixing_energy_meV_per_atom": -0.8, "interaction_parameter_eV_per_shared_site": -0.036, "formation_energy_eV_per_atom": -3.358, "net_spin_moment_μB_per_atom": 0.0, "mean_sizes_of_spin_moments_in_atomic_spheres_μB": {"Gd": 6.85}, "density_g_per_cm3": 7.59, "volume_Å3_per_atom": 13.74, "volume_above_vegards_law_percent": 0.5, "mean_lengths_of_the_given_structures_bonds_Å": {"Nb–O": 1.99, "Sb–O": 1.98}}, "ground_state": {"method": "r²SCAN", "program": "dft", "energy_above_hull_meV_per_atom": 1}, "notes_on_the_results": {"notes": ["The cell didn't keep the structure that is given, since the atoms of one kind of site moved 0.18 Å together, so its values are those of a distorted form.", "By a learned potential, Gd3NbO7 would distort in this structure and gain 6 meV per atom. Its energy and volume leave that out, while the alloy's cell was free to distort, so the mixing energy may be too low, and the departure from Vegard's law may be the distortion's.", "The cell's spins were started in the antiferromagnetic order that was found for Gd3NbO7. No other start was tried, so a lower state may exist, and a real alloy's spins may be disordered. The mixing energy is taken from each end member's own lowest state, which for Gd3SbO7 is antiferromagnetic.", "The structure is the supercell's average, in Gd3NbO7's symmetry, and the atoms lie up to 0.22 Å from its sites. A learned potential took the relaxation's first steps, and DFT finished it.", "The formation energy is relative to ferromagnetic hcp Gd, bcc Nb, rhombohedral Sb and O₂ molecules."]}, "run_times": {"this_property": ["r²SCAN single point, 15 runs (22 atoms, spin-polarised): from 20 s (36 k-points, light settings) to 2.7 min (128 k-points) on 4 vCPUs, summing to 10 min.", "r²SCAN single point, 7 runs (spin-polarised, light settings): from 9 s (22 atoms, 36 k-points) to 28 s (44 atoms, 24 k-points) on 16 vCPUs (AMD EPYC), summing to 2.3 min.", "r²SCAN relaxation (22 atoms, 36 k-points, spin-polarised, 5 steps): 29 s on 4 vCPUs (Intel Xeon 6975P-C).", "r²SCAN single point with band energies, 2 runs (22 atoms, 128 k-points, spin-polarised): 5.7 min (bands at 74 k-points) and 6.3 min (bands at 10 k-points) on 4 vCPUs.", "The learned potential PET-OMat, first guess at the structure, which DFT may not use (22 atoms): 9 s on 4 vCPUs (AMD EPYC).", "r²SCAN single point, 12 runs (22 atoms, spin-polarised): from 27 s to 67 s (both of those: 36 k-points, light settings) on 4 vCPUs (Intel Xeon), summing to 9.3 min.", "r²SCAN single point, 12 runs (spin-polarised): from 7 s (44 atoms, 24 k-points, light settings) to 4.8 min (110 atoms, 36 k-points) on 16 vCPUs, summing to 8.7 min.", "r²SCAN relaxation, 2 runs (spin-polarised): 8 s (22 atoms, 36 k-points, 5 steps) and 9.0 min (110 atoms, 12 k-points, 6 steps) on 16 vCPUs.", "r²SCAN single point with band energies, 5 runs (spin-polarised): from 19 s (22 atoms, 128 k-points, bands at 10 k-points) to 26 min (110 atoms, 36 k-points, bands at 53 k-points) on 16 vCPUs, summing to 50 min.", "The learned potential PET-OMat, relaxations of the shaken end members, with the choice of their supercell (110 atoms): 90 s on 4 vCPUs (AMD EPYC).", "icet and the learned potential PET-OMat, search for a special quasirandom structure, and its relaxation to start DFT from (110 atoms): 51 s on 4 vCPUs (Intel Xeon).", "HSE06 single point with band energies (110 atoms, 4 k-points, bands at 1 k-point, spin-polarised): 6.4 min on 32 vCPUs (Intel Xeon).", "Together these used 24 vCPU-hours.", "Its runs, timed or not, include those on its pure end members."]}}